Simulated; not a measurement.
{"material": "amorphous SiO₂/largely crystalline HfO₂ with an oxide layer of 75% Nb and 25% Zr", "family": "dipole layers between amorphous silica and largely crystalline hafnia", "design": {"dopant": "Nb", "codopant": "Zr", "share": 25}, "added_cations_1e14_per_cm2": {"Nb": 5.44, "Zr": 1.81}, "method": "Learned potentials made this structure. NEP89 quenched the two films, and PET-MAD relaxed them, and then, with every mass set to 25 u, melted the middle of the stack at 5000 K, held it at 3200 K for 4.5 ps, cooled it to 1400 K in 9 ps and then to 100 K, and relaxed it. r²SCAN at 500 eV (PAW, Γ point, dipole correction) then relaxed it for up to 12 steps, towards 0.12 eV/Å. Atoms tagged 0 stayed where the potentials put them, and those tagged 2 moved as one body. The undoped stacks' and crystalline oxides' values were calculated beforehand in the DFT code, with the same PAW files. A threshold shift is the vacuum step of a blank, which is the same stack with a layer of HfO₂, less this stack's.", "check_against_measurements": "This method missed its check: for six elements, differences between mean shifts were 0.32 V off, where 0.25 was allowed and predicting no change gives 0.44. That supports a large change's direction, and not its size. The other quantities are unchecked. No measured shift was compared for Nb. No measured shift was compared for Zr.", "limits": "There is no silicon channel, gate metal or fixed charge, and the layer was put at the interface by hand. The potentials have no explicit long-range electrostatics. PET-MAD's energies favour large dipoles more than r²SCAN's do, so it probably exaggerates differences between layers. The slab's free faces can set its gap. The melt's height is fixed by an assumed volume for each oxide, which the added thickness mostly repeats.", "note": "This is one small glass. Its step scatters from glass to glass by 0.6 to 1.2 V, depending on the layer, so only the mean of many is a prediction. A state's shares are as the DFT code divides it among the atoms, and another division would give other shares.", "zero_of_the_shifts": "The blank only adds HfO₂ to HfO₂, which should shift nothing, yet its vacuum step lies 0.26 ± 0.05 V from that of the stack with no layer, for an unknown cause. So the zero of these shifts is unsure by about that much, and those from the blank were mostly more negative than the measured ones. This layer's mean shift is negative from the blank and positive from the stack with no layer, so the calculation doesn't show which way it moves a threshold.", "threshold_shift_of_all_cells_V": {"mean": -0.156, "standard_error": 0.06, "cells": 126, "mean_from_the_stack_with_no_layer": 0.112}, "r2SCAN": {"vacuum_step_hafnia_less_silica_eV": -1.276, "slab_gap_eV": 3.261, "highest_filled_state_shares": {"O": 0.95, "Si": 0.01, "Hf": 0.04, "Nb": 0.0, "Zr": 0.0}, "lowest_empty_state_shares": {"O": 0.32, "Si": 0.0, "Hf": 0.06, "Nb": 0.62, "Zr": 0.01}, "threshold_shift_V": 0.307, "largest_force_left_eV_per_angstrom": 0.102, "dopants": {"Nb": {"effective_coordination_number": 4.75, "oxygen_bond_angstrom": 1.932, "share_of_its_oxygens_on_Si": 0.22, "share_of_its_oxygens_on_Hf": 0.67}, "Zr": {"effective_coordination_number": 5.68, "oxygen_bond_angstrom": 2.1, "share_of_its_oxygens_on_Si": 0.18, "share_of_its_oxygens_on_Hf": 0.82}}, "Si_O_Si_bridges": 42, "oxygens_on_one_Si": 12, "O_O_bonds": 0}, "structure_from_the_learned_potentials": {"cell_angstrom": [10.5, 10.5, 30.0], "elements": "O O O Si O O Si O O Si Si Si O O Si Si O Si O Si O Si Si Si O O Si O Si O O O Si Si O O Si O O Si O O Si O O O O O O O O O O Si O Si Si O O Si O O O O O O O O Si O O O O Hf Hf O O O O O O O O Hf Hf O O Hf O O O Hf O O O O Hf Hf O O O O Hf O Hf O O O Hf O Hf Hf O O O O O Hf Hf Hf O O O Hf Hf O O Hf O Hf O O O Hf O Hf O O O O Hf O Hf O O O O O O Nb Nb Nb O Zr Nb O O O O Zr O O O O O O Nb Nb O O O", "tags": "011011110011110001000010000011011101011110111101000011001110011110001010212112212221211212111111112222111222212212111221122122111222221121122211111111111111111111111111111", "positions_angstrom": [[9.99, 1.163, 5.539], [6.748, 1.064, 11.185], [8.223, 6.392, 15.997], [6.334, 0.602, 7.329], [10.161, 8.191, 9.527], [9.532, 4.857, 11.729], [9.277, 3.448, 10.99], [0.04, 8.969, 12.024], [8.33, 4.993, 8.031], [7.31, 4.896, 9.295], [1.139, 2.806, 8.976], [4.626, 8.831, 10.018], [8.631, 9.992, 10.553], [3.994, 1.796, 11.468], [10.016, 8.405, 7.919], [2.273, 7.023, 7.149], [2.165, 5.665, 6.251], [7.236, 6.61, 11.984], [5.89, 4.426, 8.615], [10.462, 2.546, 6.328], [2.137, 4.033, 8.32], [7.879, 7.685, 6.105], [4.458, 2.415, 12.895], [8.198, 4.75, 6.414], [9.816, 9.944, 7.419], [5.176, 10.099, 6.777], [4.969, 8.501, 6.999], [7.59, 0.715, 6.31], [7.305, 1.732, 12.539], [7.018, 5.932, 10.499], [8.616, 7.689, 7.543], [6.075, 2.746, 12.907], [9.51, 5.208, 13.305], [9.447, 8.655, 10.914], [2.608, 6.528, 8.674], [7.986, 3.593, 10.046], [9.007, 10.452, 6.094], [3.644, 3.782, 13.096], [3.44, 5.045, 10.89], [7.081, 10.289, 10.282], [2.154, 10.43, 11.608], [3.49, 7.952, 6.554], [4.872, 6.475, 13.925], [8.364, 7.7, 11.635], [0.172, 3.187, 10.22], [7.51, 0.804, 13.844], [8.546, 9.016, 5.342], [7.232, 9.291, 16.484], [6.987, 0.029, 8.694], [0.841, 7.789, 7.198], [8.214, 6.169, 5.572], [1.482, 3.083, 5.967], [3.678, 7.754, 10.741], [1.15, 9.879, 12.732], [6.249, 7.796, 6.261], [5.566, 3.624, 7.216], [2.809, 6.439, 10.276], [5.767, 6.937, 12.605], [2.143, 1.664, 9.536], [2.477, 4.132, 6.735], [10.492, 2.224, 7.911], [8.807, 2.38, 12.177], [6.054, 9.11, 10.748], [3.918, 10.269, 9.772], [5.535, 5.098, 14.428], [5.664, 2.043, 7.529], [4.088, 3.887, 6.588], [4.992, 8.235, 8.588], [3.032, 0.833, 10.611], [6.736, 4.058, 6.168], [1.502, 6.333, 11.25], [9.41, 3.754, 5.984], [3.681, 0.588, 22.644], [5.415, 8.468, 16.785], [2.268, 5.845, 23.129], [1.044, 3.576, 12.885], [2.459, 9.392, 21.115], [8.889, 2.346, 24.609], [8.891, 9.342, 24.61], [2.32, 5.92, 21.024], [1.153, 0.595, 22.844], [6.404, 4.096, 22.844], [0.831, 9.346, 24.656], [7.185, 4.794, 15.401], [10.185, 0.594, 24.236], [5.077, 7.559, 15.114], [3.862, 9.705, 16.707], [2.269, 9.345, 23.13], [7.776, 7.164, 18.471], [8.89, 5.846, 24.611], [5.007, 9.416, 20.472], [7.364, 0.724, 19.836], [7.924, 9.564, 20.876], [8.086, 1.003, 17.988], [10.311, 4.78, 20.09], [10.394, 6.484, 17.786], [10.252, 0.946, 17.658], [8.57, 4.098, 20.499], [8.932, 7.589, 22.652], [3.639, 9.343, 24.602], [8.933, 0.59, 22.653], [0.83, 2.346, 24.657], [3.846, 7.82, 20.453], [1.587, 0.402, 16.629], [0.831, 6.366, 19.593], [6.405, 0.597, 22.844], [3.68, 4.092, 22.646], [1.152, 4.095, 22.841], [4.932, 7.595, 24.231], [7.797, 2.24, 21.02], [7.521, 9.346, 23.137], [2.267, 2.346, 23.129], [7.466, 5.669, 20.884], [6.078, 2.345, 24.657], [4.769, 5.984, 20.579], [2.256, 7.795, 16.376], [1.587, 5.258, 16.035], [4.932, 0.594, 24.23], [10.185, 4.094, 24.235], [0.164, 2.369, 14.296], [1.787, 2.598, 15.424], [1.154, 7.594, 22.843], [6.406, 7.596, 22.846], [5.852, 2.941, 17.73], [4.932, 4.095, 24.23], [6.079, 5.845, 24.658], [3.735, 2.937, 17.091], [6.278, 5.804, 19.108], [5.104, 7.445, 18.468], [7.519, 2.346, 23.136], [3.638, 2.343, 24.6], [3.639, 5.846, 24.601], [0.832, 5.844, 24.656], [10.185, 7.594, 24.235], [0.49, 2.823, 17.781], [9.917, 9.635, 21.003], [3.682, 7.591, 22.645], [2.939, 2.498, 20.848], [10.358, 7.941, 20.234], [8.93, 4.093, 22.653], [7.52, 5.846, 23.138], [6.079, 9.347, 24.657], [3.779, 0.485, 20.452], [10.223, 7.959, 15.39], [9.247, 4.037, 14.426], [0.406, 6.012, 13.611], [2.369, 7.813, 19.008], [7.421, 3.873, 18.883], [3.218, 6.326, 13.681], [2.271, 4.972, 12.503], [9.044, 7.539, 17.181], [1.302, 7.348, 14.842], [9.934, 0.555, 19.715], [3.499, 1.175, 15.974], [2.001, 9.239, 17.645], [5.517, 1.349, 19.403], [4.898, 3.959, 19.317], [2.67, 0.072, 18.884], [6.032, 4.993, 17.138], [7.458, 0.806, 15.854], [2.351, 4.679, 18.84], [7.967, 5.868, 13.319], [5.538, 1.176, 16.571], [7.194, 2.932, 16.098], [9.504, 1.33, 15.8], [0.03, 9.278, 17.705], [3.466, 4.325, 20.407], [1.923, 3.822, 17.038], [1.849, 8.842, 13.792], [4.069, 1.379, 14.099], [0.529, 0.651, 13.487]]}, "structure_after_r2SCAN": {"cell_angstrom": [10.5, 10.5, 30.0], "elements": "O O O Si O O Si O O Si Si Si O O Si Si O Si O Si O Si Si Si O O Si O Si O O O Si Si O O Si O O Si O O Si O O O O O O O O O O Si O Si Si O O Si O O O O O O O O Si O O O O Hf Hf O O O O O O O O Hf Hf O O Hf O O O Hf O O O O Hf Hf O O O O Hf O Hf O O O Hf O Hf Hf O O O O O Hf Hf Hf O O O Hf Hf O O Hf O Hf O O O Hf O Hf O O O O Hf O Hf O O O O O O Nb Nb Nb O Zr Nb O O O O Zr O O O O O O Nb Nb O O O", "tags": "011011110011110001000010000011011101011110111101000011001110011110001010212112212221211212111111112222111222212212111221122122111222221121122211111111111111111111111111111", "positions_angstrom": [[9.99, 1.163, 5.539], [6.839, 1.103, 11.229], [8.458, 6.848, 15.84], [6.334, 0.602, 7.329], [10.239, 8.255, 9.519], [9.631, 4.993, 11.651], [9.358, 3.56, 10.965], [0.125, 9.242, 11.985], [8.33, 4.993, 8.031], [7.31, 4.896, 9.295], [1.158, 2.815, 8.95], [4.706, 8.952, 9.989], [8.718, 10.101, 10.482], [4.077, 2.038, 11.364], [10.016, 8.405, 7.919], [2.273, 7.023, 7.149], [2.165, 5.665, 6.251], [7.35, 6.734, 11.908], [5.89, 4.426, 8.615], [10.462, 2.546, 6.328], [2.137, 4.033, 8.32], [7.879, 7.685, 6.105], [4.617, 2.674, 12.762], [8.198, 4.75, 6.414], [9.816, 9.944, 7.419], [5.176, 10.099, 6.777], [4.969, 8.501, 6.999], [7.59, 0.715, 6.31], [7.413, 1.918, 12.497], [7.099, 6.0, 10.457], [8.616, 7.689, 7.543], [6.225, 3.016, 12.702], [9.681, 5.405, 13.214], [9.563, 8.8, 10.89], [2.608, 6.528, 8.674], [8.025, 3.636, 10.065], [9.007, 10.452, 6.094], [3.814, 4.029, 13.043], [3.588, 5.278, 10.885], [7.152, 10.354, 10.282], [2.305, 10.606, 11.542], [3.49, 7.952, 6.554], [5.036, 6.718, 13.876], [8.498, 7.808, 11.578], [0.233, 3.23, 10.203], [7.581, 1.122, 13.887], [8.546, 9.016, 5.342], [7.523, 9.727, 16.362], [6.987, 0.029, 8.694], [0.841, 7.789, 7.198], [8.214, 6.169, 5.572], [1.482, 3.083, 5.967], [3.661, 7.968, 10.704], [1.296, 10.104, 12.674], [6.249, 7.796, 6.261], [5.566, 3.624, 7.216], [2.873, 6.608, 10.251], [5.897, 7.105, 12.521], [2.206, 1.696, 9.449], [2.477, 4.132, 6.735], [10.492, 2.224, 7.911], [8.93, 2.506, 12.156], [6.141, 9.155, 10.73], [4.11, 10.439, 9.735], [5.69, 5.348, 14.408], [5.664, 2.043, 7.529], [4.088, 3.887, 6.588], [4.992, 8.235, 8.588], [3.173, 0.992, 10.538], [6.736, 4.058, 6.168], [1.581, 6.485, 11.229], [9.41, 3.754, 5.984], [4.073, 1.324, 22.486], [5.69, 8.904, 16.587], [2.66, 6.581, 22.97], [1.196, 3.832, 12.8], [2.784, 10.104, 20.935], [9.281, 3.082, 24.45], [9.283, 10.078, 24.451], [2.644, 6.615, 20.855], [1.545, 1.331, 22.685], [6.796, 4.832, 22.686], [1.224, 10.082, 24.497], [7.407, 5.221, 15.322], [10.577, 1.33, 24.078], [5.328, 7.848, 15.004], [4.137, 10.12, 16.417], [2.662, 10.081, 22.971], [8.009, 7.746, 18.278], [9.282, 6.582, 24.453], [5.365, 10.138, 20.339], [7.639, 1.325, 19.827], [8.296, 10.184, 20.799], [8.398, 1.464, 18.0], [10.686, 5.375, 19.921], [10.616, 7.055, 17.61], [10.563, 1.432, 17.622], [8.916, 4.774, 20.342], [9.325, 8.325, 22.493], [4.031, 10.079, 24.444], [9.325, 1.326, 22.494], [1.223, 3.082, 24.498], [4.206, 8.521, 20.279], [1.878, 0.945, 16.514], [1.171, 6.946, 19.337], [6.797, 1.333, 22.685], [4.072, 4.828, 22.487], [1.544, 4.831, 22.682], [5.325, 8.331, 24.072], [8.179, 2.916, 20.868], [7.913, 10.082, 22.978], [2.66, 3.082, 22.97], [7.828, 6.359, 20.724], [6.471, 3.081, 24.499], [5.082, 6.663, 20.461], [2.436, 8.251, 16.257], [1.793, 5.752, 15.888], [5.324, 1.33, 24.071], [10.577, 4.83, 24.076], [0.444, 2.645, 14.278], [2.102, 3.089, 15.32], [1.546, 8.33, 22.684], [6.798, 8.332, 22.687], [6.096, 3.508, 17.682], [5.325, 4.831, 24.071], [6.472, 6.58, 24.499], [4.02, 3.481, 17.012], [6.579, 6.407, 19.003], [5.374, 8.088, 18.363], [7.912, 3.082, 22.977], [4.03, 3.079, 24.441], [4.032, 6.582, 24.442], [1.225, 6.58, 24.497], [10.577, 8.33, 24.076], [0.82, 3.336, 17.686], [10.307, 10.118, 20.9], [4.074, 8.327, 22.486], [3.239, 3.193, 20.711], [10.67, 8.479, 20.034], [9.322, 4.829, 22.494], [7.912, 6.582, 22.979], [6.471, 10.083, 24.498], [4.078, 1.177, 20.25], [10.418, 8.424, 15.207], [9.488, 4.271, 14.369], [0.508, 6.298, 13.544], [2.688, 8.45, 18.87], [7.729, 4.522, 18.77], [3.392, 6.59, 13.647], [2.438, 5.221, 12.493], [9.248, 8.078, 16.953], [1.458, 7.631, 14.771], [10.404, 1.057, 19.638], [3.802, 1.662, 15.917], [2.312, 9.746, 17.435], [5.84, 2.071, 19.343], [5.212, 4.62, 19.23], [3.167, 0.651, 18.597], [6.291, 5.562, 17.038], [7.704, 1.275, 15.87], [2.677, 5.318, 18.648], [8.102, 6.017, 13.253], [5.794, 1.651, 16.605], [7.444, 3.4, 16.088], [9.744, 1.748, 15.769], [0.342, 9.815, 17.531], [3.764, 5.021, 20.277], [2.212, 4.329, 16.917], [2.056, 9.028, 13.637], [4.315, 1.674, 14.018], [0.774, 0.898, 13.477]]}, "run_times": ["melt and quench of 2 cells with the learned potential PET-MAD, 64 runs (171 atoms): 4,089 to 6,558 s each on 4 vCPUs (AMD EPYC).", "r²SCAN relaxation, 128 runs (171 atoms): 105 to 1,025 s each on 16 vCPUs (AMD EPYC, Intel Xeon).", "HSE06 single point, 4 runs (171 atoms): 503 to 756 s each on 16 vCPUs (AMD EPYC)."]}